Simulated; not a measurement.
{"formula": "Ca3PdIn3Sn2", "space_group": "P-62m", "property": "orbital make-up of the electronic states", "method": {"name": "r²SCAN, with Löwdin's projections of the states", "program": "our DFT code", "known_error": "In our tests on 61 crystals, our DFT code and VASP agreed within 0.05 eV on a centre and 1 point on a share nine times in ten, but another choice of orbitals often changes a share by 10 to 60% of itself, and typically moves a centre by 0.1 eV, or by 0.3 for an early metal's d and 0.7 for a metal's p."}, "notes": ["Our DFT code projects the states on free atoms' orbitals, made orthogonal by Löwdin's method, and our own script averages over energy, so counts and shares are approximate.", "A shell's centre is the mean energy of the middle 80% of its filled states, over all its element's atoms, and its marks are the means around their 10% and 90% points. Its count includes its share of the bonds, so a formally empty shell has one too.", "Energies are from the Fermi level, and states are counted down to −12 eV, or −17 for In 5s, In 5p, Sn 5s and Sn 5p. A shell may have gaps between its marks, so its centre is a mean and needn't be a level. Weight in a distant band can pull a mark far out, and the centre too.", "Densities of states are of both spins, and are converged to about 5%, except beside narrow peaks and in dips. Those at the Fermi level are averaged over about 0.1 eV, so beside a steep edge they take in its tail.", "The rest of the states lies in shells that aren't named, such as most elements' outer s, or in no orbital, as between the atoms. Most metals' empty p shells aren't projected on, so their neighbours' counts and shares take in part of that weight.", "The empty d shell of Ca is projected on for the shares, and not for the counts.", "The d shell of Ca is wide enough to take in part of the neighbours' states, so its weight at the Fermi level can be too high.", "These states are calculated without spin–orbit coupling, which would split In 5p and Sn 5p."], "structure": {"cell": {"a": 7.606, "c": 4.549}, "sites": [["Ca", "3f", 0.4064, 0, 0], ["Pd", "1a", 0, 0, 0], ["In", "3g", 0.7658, 0, 0.5], ["Sn", "2d", "1/3", "2/3", 0.5]], "relaxed_in": "r²SCAN", "starting_structure": "a calculated one from the Alexandria database"}, "values": {"filled_shells": {"Pd 4d": {"electrons_per_atom": 9.4, "centre_eV": -2.93, "lower_mark_eV": -3.8, "upper_mark_eV": -2.1}, "In 5s": {"electrons_per_atom": 1.2, "centre_eV": -5.63, "lower_mark_eV": -8.5, "upper_mark_eV": -1.5}, "In 5p": {"electrons_per_atom": 2.4, "centre_eV": -2.74, "lower_mark_eV": -7.1, "upper_mark_eV": -0.4}, "Sn 5s": {"electrons_per_atom": 1.5, "centre_eV": -7.3, "lower_mark_eV": -8.8, "upper_mark_eV": -3.4}, "Sn 5p": {"electrons_per_atom": 3.5, "centre_eV": -2.0, "lower_mark_eV": -5.1, "upper_mark_eV": -0.5}}, "states_at_the_fermi_level_per_eV_per_atom": 0.27, "mean_states_per_eV_per_atom_in_ranges_from_the_fermi_level": {"−1.5 to 0 eV": 0.5, "−0.3 to 0 eV": 0.39, "0 to 0.3 eV": 0.24, "0 to 1.5 eV": 0.32}, "shares_at_the_fermi_level_percent": {"In 5p": 34, "Ca 3d": 25, "Sn 5p": 24, "In 5s": 7, "Pd 4d": 2, "Sn 5s": 1, "the rest": 6}, "states_at_the_fermi_level_per_eV_per_atom_of_its_element": {"Ca 3d": 0.2, "Pd 4d": 0.058, "In 5s": 0.054, "In 5p": 0.27, "Sn 5s": 0.007, "Sn 5p": 0.29}}, "ground_state": {"method": "r²SCAN", "program": "our DFT code", "energy_above_hull_meV_per_atom": 0, "magnetic_order": "none"}, "notes_on_the_results": {"notes": ["Within 1.5 eV of the Fermi level the density of states, per eV and atom and averaged over about 0.1 eV, is highest (0.69) at −0.45 eV. Within 1.5 eV of the Fermi level it is lowest (0.20) at +0.50 eV."]}, "run_times": {"this_property": ["Our DFT code, r²SCAN single point with density of states, 2 runs (9 atoms, 288 k-points, 1,500-point k-mesh for the density of states): 21 to 27 s each on 16 vCPUs (AMD EPYC).", "Of these, the runs added for the analysis of the shells (methods run: r²SCAN) used 5.6 vCPU-minutes.", "Of these, the runs added for the analysis of the Fermi level (methods run: r²SCAN) used 7.2 vCPU-minutes.", "A calculation may also rest on runs that weren't added for it."]}}